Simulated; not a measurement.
{"formula": "HfNi3", "space_group": "R-3m", "property": "surface energy and work function", "of": {"face": "(0 1 -1 2)", "terminations": ["2 Ni, with HfNi at 0.17 Å beneath it as cut", "HfNi, with 2 Ni at 0.29 Å beneath it as cut"]}, "method": {"name": "r²SCAN on a slab", "program": "dft", "known_error": "In our r²SCAN tests, work functions were 0.2 eV too low on average and up to 0.7 (37 faces of 16 crystals), and five elements' mean surface energies within 21% of measurement; compounds' are untested."}, "notes": ["The slab has no spin, so any moment that Ni would take up at the face is left out.", "The surface stress is rough: in our test on one face of a metal, it went from 0.8 to 1.9 N/m with the mesh and the thickness.", "The cut breaks 27.1 Hf–Ni (2.62 to 2.66 Å) and 27.1 Ni–Ni (2.43 to 2.80 Å) bonds per nm², for the two new faces together.", "The slab's two sides differ, so its energy and stress are their means, and any pair of numbers is in the order of the terminations.", "The slab is bare and stoichiometric. A learned potential (PET-OMat) chose its cut and starting positions, from which r²SCAN relaxed it, with its middle held. A reconstruction may have been missed, and no other thickness was tried.", "The values leave out spin–orbit coupling."], "values": {"mean_surface_energy_J_per_m2": 2.47, "work_function_eV": [4.58, 4.4], "mean_tensile_surface_stress_averaged_over_directions_N_per_m": 2.8, "outer_atoms_move_out_from_slab_middle_A": [{"Ni": -0.07}, {"Hf": -0.04, "Ni": -0.14}]}, "structure": {"cell": {"a": 5.235, "c": 19.082}, "sites": [["Hf", "3a", 0, 0, 0], ["Hf", "6c", 0, 0, 0.2185], ["Ni", "9e", 0.5, 0, 0], ["Ni", "18h", 0.1551, 0.8449, 0.5567]], "relaxed_in": "r²SCAN", "starting_structure": "a calculated one from the Materials Project", "slab": {"atoms": 36, "thickness_A": 12.3, "surface_cell": {"a": 5.23, "b": 7.04, "gamma": 90.0}}}, "ground_state": {"method": "r²SCAN", "program": "dft", "energy_above_hull_meV_per_atom": 0, "magnetic_order": "none"}, "run_times": {"this_property": ["The learned potential PET-OMat, first guess at the structure, which DFT may not use (12 atoms): 10 s on 4 vCPUs (AMD EPYC).", "The learned potential PET-OMat, screening and relaxations of candidate slabs, 3 runs (at most 112 atoms): from 59 s (1 face) to 2.7 min (12 faces) on 16 vCPUs, summing to 4.9 min.", "r²SCAN relaxation in a fixed cell (24 atoms, 49 k-points, cell with vacuum, 5 steps): 25 s on 4 vCPUs (AMD EPYC 9R45).", "r²SCAN single point, 4 runs: from 43 s (12 atoms, 11×11×11 k-mesh) to 11 min (24 atoms, 825 k-points) on 4 vCPUs (Intel Xeon), summing to 15 min.", "r²SCAN relaxation in a fixed cell, 3 runs (cell with vacuum, 4 steps): from 58 s (36 atoms, 49 k-points) to 2.8 min (36 atoms, 42 k-points) on 16 vCPUs, summing to 5.2 min.", "r²SCAN single point, 4 runs: from 42 s (12 atoms, 1,815 k-points) to 3.3 min (72 atoms, 55 k-points, cell with vacuum) on 16 vCPUs, summing to 6.0 min.", "Together these used 5.4 vCPU-hours.", "These runs were for 4 cuts of its faces together."]}}